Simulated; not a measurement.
{"formula": "AcOBr", "space_group": "P4/nmm", "property": "refractive index and optical absorption", "method": {"name": "r²SCAN by independent particles, moved to HSE06's gap, without excitons, local fields, phonons or spin–orbit coupling", "program": "dft", "known_error": "In our tests on 54 crystals with direct gaps over 1.2 eV, it missed the refractive index measured below the gap by 3% on average, while Abbe numbers were about a quarter too high, and absorption near the edge was often only half the measured."}, "notes": ["The remaining notes are on the crystal's structure and ground state.", "The gap in r²SCAN is typically 20 to 30% too narrow, by our tests.", "With spin–orbit coupling a gap in r²SCAN is usually too narrow, so it needn't be nearer the real one than the gap without."], "caution": "Some of these results are doubtful; see the notes after them.", "structure": {"origin_choice": 2, "cell": {"a": 4.307, "c": 7.602}, "sites": [["Ac", "2c", 0.25, 0.25, 0.1642], ["O", "2a", 0.75, 0.25, 0], ["Br", "2c", 0.25, 0.25, 0.6363]], "relaxed_in": "r²SCAN", "starting_structure": "a measured one from the Crystallography Open Database"}, "values": {"refractive_index_at_long_wavelengths": 1.99, "electronic_permittivity": 3.97, "refractive_index_at_589_nm": 2.03, "refractive_index_at_589_nm_by_polarisation": {"across c": 2.04, "along c": 2.01}, "birefringence_at_long_wavelengths": 0.023, "birefringence_at_589_nm": 0.023, "abbe_number": 40, "onset_of_direct_absorption_at_1_per_μm_eV": 6.09, "onset_above_band_gap_eV": 0.63, "onset_of_direct_absorption_at_10_per_μm_eV": 6.85, "direct_absorption_at_589_nm_per_μm": 0, "efficiency_of_an_ideal_solar_cell_0.5_μm_thick_by_direct_absorption_percent": 0.0}, "ground_state": {"method": "r²SCAN", "program": "dft", "energy_above_hull_meV_per_atom": 0, "magnetic_order": "none"}, "notes_on_the_results": {"notes": ["Every transition is moved up by 0.73 eV, which makes the least direct gap 5.46 eV, as in HSE06. That is also its band gap.", "The transition across r²SCAN's least direct gap, at Γ, is forbidden or nearly so: its Kane energy 2|p|²/m is under 0.01 eV. The first transition at that point whose mean Kane energy is 1 eV or more lies 0.61 eV higher.", "Direct absorption that is under 1 per μm, but can still matter in a thick piece, begins at the least direct gap of 5.46 eV.", "Some polarisation reaches 1 per μm at 6.08 eV, and at 6.31 eV all of them do, a spread of 0.23 eV. By axis, it is first reached at 6.08 eV across c and 6.31 eV along c.", "Up to 12 eV, the mean ε₂, smoothed, has a peak of 10 at 8.7 eV.", "Spin–orbit coupling, which is left out, narrows the least direct gap by 0.22 eV, and may move the onsets by as much.", "The onsets share the error of HSE06's gap. In our tests on crystals other than halides to which it gave 4 to 6 eV, HSE06 missed 14 measured band gaps by 0.4 eV on average, nearly always too narrow, and 28 edges of absorption by as much, either way."]}, "run_times": {"this_property": ["HSE06 single point with band energies (6 atoms, 75 k-points, bands at 4 k-points): 2.4 min on 16 vCPUs (AMD EPYC).", "r²SCAN single point with independent-particle optics, 2 runs (6 atoms, 128 k-points): 7 s (1 k-point for the optics, 40 empty bands) and 53 s (51 empty bands) on 4 vCPUs (AMD EPYC).", "Together these used 43 vCPU-minutes."]}}